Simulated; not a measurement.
{"material": "amorphous SiO₂/largely crystalline HfO₂ with an oxide layer of 75% Ho and 25% Ba", "family": "dipole layers between amorphous silica and largely crystalline hafnia", "design": {"dopant": "Ba", "codopant": "Ho", "share": 75}, "added_cations_1e14_per_cm2": {"Ba": 1.81, "Ho": 5.44}, "method": "Learned potentials made this structure. NEP89 quenched the two films, and PET-MAD relaxed them, and then, with every mass set to 25 u, melted the middle of the stack at 5000 K, held it at 3200 K for 4.5 ps, cooled it to 1400 K in 9 ps and then to 100 K, and relaxed it. r²SCAN in our DFT code at 500 eV (PAW, Γ point, dipole correction) then relaxed it for up to 12 steps, towards 0.12 eV/Å. Atoms tagged 0 stayed where the potentials put them, and those tagged 2 moved as one body. The undoped stacks' and crystalline oxides' values were calculated beforehand in our DFT code, with the same PAW files. A threshold shift is the vacuum step of a blank, which is the same stack with a layer of HfO₂, less this stack's. The learned potential is poor for open 4f shells, so it melted Y in place of Ho, and only the DFT relaxation tells the two apart. There Ho is trivalent, with its 4f electrons held in the core, so their levels are left out of the gap.", "check_against_measurements": "This method missed its check: for six elements, differences between mean shifts were 0.32 V off, where 0.25 was allowed and predicting no change gives 0.44. That supports a large change's direction, and not its size. The other quantities are unchecked. No measured shift was compared for Ba. No measured shift was compared for Ho.", "limits": "There is no silicon channel, gate metal or fixed charge, and the layer was put at the interface by hand. The potentials have no explicit long-range electrostatics. PET-MAD's energies favour large dipoles more than r²SCAN's do, so it probably exaggerates differences between layers. The slab's free faces can set its gap. The melt's height is fixed by an assumed volume for each oxide, which the added thickness mostly repeats.", "note": "This is one small glass. Its step scatters from glass to glass by 0.6 to 1.2 V, depending on the layer, so only the mean of many is a prediction. A state's shares are as our DFT code divides it among the atoms, and another division would give other shares.", "caution": "Some of these results are doubtful; see the notes after them.", "zero_of_the_shifts": "The blank only adds HfO₂ to HfO₂, which should shift nothing, yet its vacuum step lies 0.26 ± 0.05 V from that of the stack with no layer, for an unknown cause. So the zero of these shifts is unsure by about that much, and those from the blank were mostly more negative than the measured ones.", "threshold_shift_of_all_cells_V": {"mean": -0.553, "standard_error": 0.078, "cells": 128, "mean_from_the_stack_with_no_layer": -0.289}, "r2SCAN": {"vacuum_step_hafnia_less_silica_eV": -1.474, "slab_gap_eV": 3.989, "highest_filled_state_shares": {"O": 0.95, "Si": 0.01, "Hf": 0.03, "Ho": 0.01, "Ba": 0.0}, "lowest_empty_state_shares": {"O": 0.41, "Si": 0.0, "Hf": 0.59, "Ho": 0.01, "Ba": 0.0}, "threshold_shift_V": 0.109, "largest_force_left_eV_per_angstrom": 0.096, "dopants": {"Ba": {"effective_coordination_number": 7.06, "oxygen_bond_angstrom": 2.839, "share_of_its_oxygens_on_Si": 0.56, "share_of_its_oxygens_on_Hf": 0.62}, "Ho": {"effective_coordination_number": 5.3, "oxygen_bond_angstrom": 2.242, "share_of_its_oxygens_on_Si": 0.5, "share_of_its_oxygens_on_Hf": 0.61}}, "Si_O_Si_bridges": 40, "oxygens_on_one_Si": 16, "O_O_bonds": 0}, "structure_from_the_learned_potentials": {"cell_angstrom": [10.5, 10.5, 29.0], "elements": "O O O O O Si Si O Si Si Si Si O O O O O O Si O O O Si O Si Si O Si Si O O O O O O Si O O O O Si O O O O Si Si Si O O O Si Si Si O O O O O O O Si O O O Si O O Si Si O O Hf O O O Hf Hf O O O O Hf O O Hf O O Hf O Hf O O O Hf O O O O O Hf Hf O O O O O O O Hf O O O O O O O Hf Hf Hf Hf O O O O O Hf O O Hf Hf O O Hf Hf O O Hf Hf O Hf Hf O O Ho O O Ba Ho O Ba Ho O O O Ho O O O O O Ho Ho", "tags": "0001110111010010110000111011001110100011000101001010110000100111100011111221121121211121112222111222211222222112111211222111222222121121121112211111111111111111111", "positions_angstrom": [[0.65, 7.372, 8.514], [7.923, 1.244, 8.743], [8.606, 9.774, 5.73], [0.354, 3.655, 12.196], [2.845, 10.171, 10.867], [7.546, 7.123, 9.867], [7.054, 9.508, 6.173], [6.35, 8.173, 10.051], [7.988, 2.839, 9.178], [8.758, 6.113, 12.413], [3.577, 5.791, 7.105], [3.786, 10.178, 12.201], [9.646, 9.429, 8.038], [1.666, 3.479, 5.178], [8.965, 7.878, 10.004], [0.365, 2.667, 7.276], [10.242, 6.158, 11.653], [3.797, 3.028, 16.2], [6.63, 6.561, 6.908], [2.725, 1.775, 6.8], [2.504, 6.864, 6.506], [7.392, 6.573, 8.353], [3.269, 3.915, 14.822], [0.878, 1.375, 11.078], [4.52, 3.366, 17.664], [6.426, 0.661, 8.48], [5.712, 0.282, 9.905], [10.141, 2.351, 11.439], [10.016, 9.482, 6.47], [9.395, 3.806, 5.406], [9.304, 2.87, 10.169], [7.595, 6.155, 11.194], [5.018, 9.144, 11.91], [0.58, 0.2, 6.287], [4.83, 1.856, 18.202], [1.262, 1.297, 7.29], [8.175, 3.65, 7.718], [7.003, 2.709, 5.479], [6.703, 3.19, 10.079], [4.298, 3.953, 13.559], [0.353, 3.848, 6.13], [1.536, 0.612, 8.718], [5.041, 6.431, 7.197], [3.669, 3.511, 10.228], [3.737, 4.37, 6.359], [2.977, 9.398, 15.023], [5.783, 1.675, 5.788], [3.136, 2.977, 5.794], [9.401, 1.571, 12.649], [4.432, 2.27, 5.061], [4.351, 1.124, 12.504], [7.929, 3.869, 6.132], [2.634, 4.658, 9.905], [1.463, 0.156, 10.241], [6.676, 9.743, 7.746], [6.801, 7.912, 6.003], [5.627, 1.62, 7.423], [6.175, 0.134, 5.347], [3.434, 7.95, 15.558], [0.434, 5.36, 6.746], [0.163, 8.031, 6.053], [10.202, 8.488, 9.214], [0.403, 9.397, 10.394], [8.665, 4.795, 13.266], [3.042, 9.345, 13.38], [0.928, 6.899, 6.959], [2.892, 5.455, 8.537], [7.207, 5.324, 6.021], [6.218, 9.548, 10.89], [0.785, 4.99, 11.328], [1.006, 4.349, 9.832], [2.36, 5.525, 11.367], [9.879, 6.442, 18.264], [1.495, 0.228, 21.926], [10.239, 8.333, 23.936], [3.846, 0.12, 15.609], [7.492, 4.439, 16.272], [3.242, 1.644, 22.409], [1.471, 2.683, 18.565], [1.21, 0.288, 17.759], [6.744, 0.274, 23.881], [8.967, 0.321, 17.857], [10.24, 6.893, 22.412], [3.196, 5.419, 15.432], [9.562, 4.378, 16.298], [8.809, 10.186, 19.731], [4.991, 8.007, 22.122], [1.293, 5.659, 17.82], [1.522, 0.907, 19.643], [7.646, 2.846, 15.14], [4.992, 9.48, 23.511], [8.502, 5.479, 21.926], [3.241, 0.275, 23.882], [8.488, 8.005, 22.124], [6.718, 7.889, 18.368], [6.265, 9.77, 19.001], [7.951, 6.311, 17.501], [6.738, 8.333, 23.939], [4.991, 2.758, 22.119], [6.743, 5.523, 23.881], [4.992, 4.23, 23.51], [1.816, 8.293, 19.78], [6.368, 4.275, 20.017], [10.244, 5.524, 23.886], [3.242, 5.525, 23.884], [3.242, 8.335, 23.937], [8.502, 0.227, 21.926], [1.494, 5.477, 21.927], [10.244, 0.273, 23.884], [10.272, 9.929, 16.479], [10.033, 1.605, 20.204], [8.492, 2.756, 22.124], [3.138, 6.663, 20.286], [7.868, 2.948, 18.033], [9.714, 4.491, 19.268], [1.491, 8.006, 22.126], [6.832, 8.581, 16.422], [3.024, 6.628, 17.081], [3.24, 6.895, 22.411], [6.739, 6.894, 22.412], [1.492, 9.48, 23.512], [0.236, 6.869, 20.072], [3.676, 4.356, 18.689], [3.264, 1.752, 20.376], [4.996, 0.231, 21.926], [10.243, 3.083, 23.933], [8.492, 9.479, 23.511], [6.74, 3.084, 23.935], [1.494, 2.756, 22.122], [1.494, 4.229, 23.511], [8.016, 3.379, 19.924], [3.244, 3.084, 23.936], [6.453, 6.977, 20.213], [4.933, 0.57, 19.794], [6.741, 1.646, 22.41], [0.259, 9.63, 19.911], [6.893, 1.527, 20.325], [8.495, 4.229, 23.511], [4.997, 5.664, 19.787], [4.82, 6.864, 18.07], [8.216, 7.573, 15.486], [10.243, 1.642, 22.41], [4.993, 5.48, 21.925], [3.168, 9.845, 19.732], [1.534, 4.6, 19.706], [8.613, 8.304, 19.063], [9.92, 7.837, 16.635], [4.827, 6.618, 13.653], [2.172, 1.462, 16.136], [1.837, 3.169, 14.662], [6.559, 0.747, 16.262], [9.96, 2.618, 17.631], [7.521, 9.947, 11.707], [6.984, 6.031, 15.066], [8.685, 7.508, 13.312], [9.764, 3.204, 14.34], [10.395, 1.479, 15.775], [1.952, 8.095, 17.884], [8.886, 9.625, 14.935], [5.741, 4.279, 17.232], [1.417, 9.809, 15.271], [9.244, 9.768, 12.806], [5.115, 2.89, 11.609]]}, "structure_after_r2SCAN": {"cell_angstrom": [10.5, 10.5, 29.0], "elements": "O O O O O Si Si O Si Si Si Si O O O O O O Si O O O Si O Si Si O Si Si O O O O O O Si O O O O Si O O O O Si Si Si O O O Si Si Si O O O O O O O Si O O O Si O O Si Si O O Hf O O O Hf Hf O O O O Hf O O Hf O O Hf O Hf O O O Hf O O O O O Hf Hf O O O O O O O Hf O O O O O O O Hf Hf Hf Hf O O O O O Hf O O Hf Hf O O Hf Hf O O Hf Hf O Hf Hf O O Ho O O Ba Ho O Ba Ho O O O Ho O O O O O Ho Ho", "tags": "0001110111010010110000111011001110100011000101001010110000100111100011111221121121211121112222111222211222222112111211222111222222121121121112211111111111111111111", "positions_angstrom": [[0.65, 7.372, 8.514], [7.923, 1.244, 8.743], [8.606, 9.774, 5.73], [0.172, 3.746, 12.07], [2.927, 10.383, 10.757], [7.512, 7.19, 9.832], [7.054, 9.508, 6.173], [6.282, 8.196, 10.05], [7.949, 2.845, 9.154], [8.693, 6.284, 12.304], [3.577, 5.791, 7.105], [3.755, 10.316, 12.148], [9.646, 9.429, 8.038], [1.666, 3.479, 5.178], [8.921, 7.966, 9.981], [0.365, 2.667, 7.276], [10.178, 6.247, 11.541], [3.268, 3.113, 15.817], [6.63, 6.561, 6.908], [2.725, 1.775, 6.8], [2.504, 6.864, 6.506], [7.392, 6.573, 8.353], [2.759, 3.98, 14.465], [0.792, 1.354, 11.102], [4.003, 3.571, 17.226], [6.426, 0.661, 8.48], [5.659, 0.297, 9.871], [10.071, 2.387, 11.343], [10.016, 9.482, 6.47], [9.395, 3.806, 5.406], [9.315, 2.903, 10.04], [7.562, 6.164, 11.093], [4.958, 9.227, 11.916], [0.58, 0.2, 6.287], [4.25, 2.077, 17.824], [1.262, 1.297, 7.29], [8.175, 3.65, 7.718], [7.003, 2.709, 5.479], [6.686, 3.187, 10.084], [3.884, 4.027, 13.304], [0.353, 3.848, 6.13], [1.536, 0.612, 8.718], [5.041, 6.431, 7.197], [3.65, 3.546, 10.268], [3.737, 4.37, 6.359], [2.33, 9.521, 14.74], [5.783, 1.675, 5.788], [3.136, 2.977, 5.794], [9.228, 1.68, 12.518], [4.432, 2.27, 5.061], [4.408, 1.194, 12.59], [7.929, 3.869, 6.132], [2.602, 4.66, 9.892], [1.458, 0.188, 10.236], [6.676, 9.743, 7.746], [6.801, 7.912, 6.003], [5.627, 1.62, 7.423], [6.175, 0.134, 5.347], [2.687, 8.019, 15.193], [0.434, 5.36, 6.746], [0.163, 8.031, 6.053], [10.211, 8.497, 9.216], [0.487, 9.365, 10.376], [8.582, 5.08, 13.3], [2.775, 9.513, 13.156], [0.928, 6.899, 6.959], [2.892, 5.455, 8.537], [7.207, 5.324, 6.021], [6.17, 9.588, 10.872], [0.678, 5.048, 11.213], [0.984, 4.35, 9.759], [2.257, 5.588, 11.302], [9.205, 6.516, 17.808], [0.791, 0.412, 21.464], [9.535, 8.518, 23.474], [3.124, 0.188, 15.5], [6.935, 4.62, 15.682], [2.538, 1.829, 21.948], [0.84, 2.779, 18.096], [0.667, 0.295, 17.418], [6.039, 0.459, 23.419], [8.349, 0.457, 17.463], [9.536, 7.078, 21.951], [2.563, 5.489, 15.029], [8.958, 4.467, 16.039], [8.106, 10.289, 19.309], [4.286, 8.192, 21.661], [0.621, 5.738, 17.399], [0.847, 1.035, 19.257], [7.108, 3.02, 14.568], [4.287, 9.665, 23.049], [7.798, 5.664, 21.465], [2.537, 0.46, 23.42], [7.784, 8.19, 21.663], [6.04, 8.066, 17.884], [5.614, 9.923, 18.587], [7.296, 6.482, 16.974], [6.033, 8.518, 23.477], [4.287, 2.943, 21.657], [6.039, 5.708, 23.42], [4.288, 4.415, 23.048], [1.117, 8.438, 19.313], [5.607, 4.433, 19.473], [9.54, 5.709, 23.424], [2.538, 5.71, 23.422], [2.538, 8.52, 23.475], [7.798, 0.412, 21.465], [0.79, 5.662, 21.465], [9.54, 0.458, 23.422], [9.708, 10.021, 16.189], [9.357, 1.758, 19.748], [7.788, 2.941, 21.662], [2.427, 6.815, 19.822], [7.156, 3.061, 17.587], [9.049, 4.577, 18.881], [0.787, 8.19, 21.664], [6.182, 8.763, 15.97], [2.359, 6.674, 16.686], [2.536, 7.08, 21.95], [6.035, 7.079, 21.951], [0.788, 9.665, 23.05], [-0.448, 6.987, 19.602], [3.058, 4.602, 18.127], [2.581, 1.923, 19.92], [4.292, 0.416, 21.464], [9.539, 3.268, 23.472], [7.788, 9.664, 23.05], [6.036, 3.269, 23.473], [0.79, 2.941, 21.66], [0.79, 4.414, 23.049], [7.259, 3.53, 19.449], [2.54, 3.268, 23.474], [5.785, 7.149, 19.762], [4.257, 0.724, 19.337], [6.037, 1.831, 21.949], [-0.454, 9.753, 19.508], [6.182, 1.71, 19.885], [7.791, 4.414, 23.049], [4.304, 5.894, 19.356], [4.17, 7.058, 17.625], [7.628, 7.764, 15.081], [9.539, 1.827, 21.948], [4.289, 5.665, 21.463], [2.49, 9.98, 19.344], [0.841, 4.726, 19.261], [7.928, 8.432, 18.604], [9.321, 7.952, 16.245], [4.124, 6.78, 13.27], [1.584, 1.656, 15.952], [1.337, 3.207, 14.328], [5.94, 0.936, 15.72], [9.256, 2.698, 17.334], [7.486, 10.021, 11.625], [6.434, 6.24, 14.492], [8.589, 7.713, 13.101], [9.439, 3.311, 14.11], [9.874, 1.613, 15.538], [1.266, 8.177, 17.439], [8.308, 9.828, 14.674], [5.181, 4.462, 16.644], [0.729, 9.916, 14.721], [9.197, 9.922, 12.76], [5.105, 2.979, 11.657]]}, "notes_on_the_results": {"known_limit": "Where our DFT code holds a lanthanide's 4f shell in the core, it uses pslibrary's PAW files with an added f projector. That projector was set by agreement with VASP, so a repeat in VASP isn't wholly independent. "}, "run_times": ["melt and quench of 2 cells with the learned potential PET-MAD, 64 runs (163 atoms): 2,783 to 5,676 s each on 4 vCPUs (AMD EPYC, Intel Xeon).", "r²SCAN relaxation in our DFT code, 128 runs (163 atoms): 131 to 1,271 s each on 16 vCPUs (AMD EPYC, Intel Xeon).", "HSE06 single point in our DFT code, 4 runs (163 atoms): 660 to 1,453 s each on 16 vCPUs (Intel Xeon)."]}